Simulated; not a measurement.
{"formula": "MoI2", "space_group": "Cmce", "property": "relaxed structure and ground state", "method": {"name": "r²SCAN", "program": "dft", "spin_orbit_shift_from": {"band gap": "r²SCAN+SOC", "formation energy": "r²SCAN+SOC"}, "in_general": "The crystal is relaxed with density functional theory in a plane-wave PAW code, using r²SCAN, a meta-GGA functional, with spin. DFT starts from a learned potential's guess (PET-MAD or PET-OMat) where that lies near the starting structure, and from the starting structure too where the guess goes far. A few collinear magnetic orders are tried wherever a moment survives, and the relaxation keeps the starting symmetry unless such an order lowers it. All this is at 0 K, for perfectly ordered crystals, without zero-point energy, spin–orbit coupling, a Hubbard U or long-range dispersion forces."}, "caution": "Some of these results are doubtful; see the notes after them.", "structure": {"cell": {"a": 16.666, "b": 12.799, "c": 12.792}, "sites": [["Mo", "8d", 0.1128, 0, 0], ["Mo", "8f", 0, 0.0671, 0.1308], ["Mo", "8f", 0, 0.1308, 0.9329], ["I", "8d", 0.2834, 0, 0], ["I", "8f", 0, 0.1578, 0.3422], ["I", "16g", 0.118, 0.0675, 0.7916], ["I", "16g", 0.1182, 0.2082, 0.0674]], "relaxed_in": "r²SCAN", "starting_structure": "a measured one from the Crystallography Open Database", "before_relaxation": {"space_group": "Cmce", "cell": {"a": 15.803, "b": 12.562, "c": 12.562}, "sites": [["Mo", "8d", 0.1193, 0, 0], ["Mo", "8f", 0, 0.0654, 0.1356], ["Mo", "8f", 0, 0.1357, 0.9347], ["I", "8d", 0.2968, 0, 0], ["I", "8f", 0, 0.1505, 0.3492], ["I", "16g", 0.1233, 0.0736, 0.7915], ["I", "16g", 0.1237, 0.2086, 0.0733]]}}, "values": {"volume_Å3_per_atom": 37.9, "density_g_per_cm3": 5.11, "formation_energy_eV_per_atom": -0.473, "cohesive_energy_eV_per_atom": 3.19, "band_gap_eV": 1.92, "least_direct_gap_eV": 1.92, "formation_energy_with_spin_orbit_eV_per_atom": -0.456, "band_gap_with_spin_orbit_eV": 1.79, "magnetic_order": "none"}, "measured": ["Measured at an unlisted temperature: a = 15.803 Å, b = 12.562 Å and c = 12.562 Å (Zhurnal Neorganicheskoi Khimii 26, 1964, 1981; COD 1529547). The relaxed volume is 9.4% larger. In the measured cell, the relaxed fractional coordinates put every atom within 0.22 Å of its measured place."], "notes_on_the_results": {"notes": ["Relaxed MoI₂: space group Cmce, 36 atoms in the primitive cell, 37.90 Å³ per atom, 5.11 g/cm³", "Neighbours: Mo1, Mo2 and Mo3 have 4 Mo at 2.66 Å and 5 I at 2.79 to 2.94 Å. I1 has 1 Mo at 2.84 Å. I2 has 2 Mo at 2.94 Å (136° apart). I3 and I4 have 3 Mo at 2.79 to 2.80 Å.", "The strongest bonds, judged by their lengths, form layers, and the shortest contact between those is I–I at 4.17 Å.", "DFT ends in this structure both from the starting structure and from a learned potential's guess.", "Formation energy: −0.473 eV per atom, from bcc Mo (space group Im-3m) and solid I₂ (space group Cmce).", "Magnetism: no moments survive from a start with parallel spins.", "Band gap (r²SCAN): 1.92 eV, direct, at a point near k = (0, 0.49, 0.4). The conduction bands are as low at the zone-boundary point k = (0.5, 0.5, 0.5), to within 0.01 eV. Here k is in the reciprocal axes of the conventional cell.", "Band gap in r²SCAN, with spin–orbit coupling: 1.79 eV, against 1.92 eV without it. The edges weren't searched for, so the gap with it may be narrower. With it the gap is direct, or nearly so.", "In r²SCAN the coupling raises the formation energy by 0.017 eV per atom, to −0.456."], "on_the_method": {"caveats": ["The edges weren't searched for, so the gap with spin–orbit coupling may be narrower. With it the gap is direct, or nearly so."]}}, "run_times": {"this_calculation": ["The learned potential PET-MAD, first guess at the structure, which DFT may not use (36 atoms): 13 s on 4 vCPUs (Intel Xeon).", "r²SCAN single point, 2 runs (36 atoms, 8 k-points, spin-polarised): 20 to 21 s each on 16 vCPUs (AMD EPYC).", "r²SCAN single point (36 atoms, 8 k-points): 51 s on 4 vCPUs (Intel Xeon).", "r²SCAN relaxation, 3 runs (36 atoms): from 23 s (32 k-points, 2 steps) to 35 s (8 k-points, 6 steps) on 16 vCPUs, summing to 86 s.", "r²SCAN single point with band energies, 4 runs (36 atoms, 8 k-points): from 14 s (bands at 6 k-points) to 53 s (bands at 24 k-points) on 16 vCPUs, summing to 2.6 min.", "r²SCAN+SOC single point with band energies (36 atoms, 8 k-points, bands at 12 k-points): 64 s on 16 vCPUs (AMD EPYC).", "Together these used 97 vCPU-minutes."]}}